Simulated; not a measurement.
{"formula": "CdS", "space_group": "F-43m", "property": "a calculation that gave no result", "of": {"calculation": "a search for hops in a learned potential", "settings": {"ion": "S", "by": "interstitial"}}, "method": {"name": "a search for hops in a learned potential, for the crystal as relaxed in r²SCAN", "program": "UPET 0.3.1, and the DFT code"}, "notes": ["The remaining notes are on the crystal's structure and ground state.", "The gap in r²SCAN is typically 20 to 30% too narrow, by our tests."], "structure": {"cell": {"a": 5.878}, "sites": [["Cd", "4a", 0, 0, 0], ["S", "4c", 0.25, 0.25, 0.25]], "relaxed_in": "r²SCAN", "starting_structure": "a measured one from the Crystallography Open Database"}, "ground_state": {"method": "r²SCAN", "program": "dft", "energy_above_hull_meV_per_atom": 0, "magnetic_order": "none"}, "notes_on_the_results": {"notes": ["No barrier is given for interstitial S, since the search in the learned potential failed to reach the saddle of a hop that may decide the barrier, and a second search, in PET-OMat, gave no sound path either. So DFT had no sound path to calculate. The search ran in the learned potential PET-MAD, in a supercell of 54 atoms that repeats every 12.5 Å, with the crystal's lattice held. The interstitial and its saddles were then relaxed again in a cell of 324 atoms (21.6 Å), whose energies are given. The potential has no notion of charge. The interstitial is a pair of S atoms 2.11 Å apart that share one S site. Energies are counted from the interstitial's lowest form. The lowest hops are one of 1.79 Å along ⟨110⟩, with its saddle at 0.06 eV; one in which 3 atoms move together, by 2.11, 1.14 and 1.12 Å, at 0.42 eV. Of 10 candidate hops, 9 were followed to a saddle, and 7 of those proved to be several hops in a row. As the potential relaxes them, without DFT, the hops that it followed to a saddle cross the crystal in all three directions at 0.42 eV, which is at best an upper limit. That figure doesn't count as a value. Halfway along, and roughly relaxed by the potential in the smaller cell, one hop whose saddle wasn't reached lies at 0.15 eV. The search broke down there, so that is no result. Its band had its highest image at 0.77 eV when given up, which is no result either. The search was then repeated with PET-OMat as the potential. As the potential relaxes them, without DFT, the hops that it followed to a saddle cross the crystal in all three directions at 0.43 eV. That figure doesn't count as a value. Every barrier, place, length and energy here, but the perfect crystal's, comes from structures that the learned potential relaxed and DFT didn't. Fixed settings of the search for hops, unless a run says otherwise: BFGS relaxes the defect's forms to 0.015 eV/Å or for 150 steps, whichever comes first. A band starts with 5 to 9 images between its ends, and has springs of 1 eV/Å² and the improved tangent. FIRE moves it to 0.3 eV/Å or for 25 steps, and then, with its top image climbing and looser limits for the others, to 0.04 eV/Å or for 80 steps. A band that passes a resting place is split there. A top image that hasn't settled is then moved on its own, by BFGS. A hop is given up if its ends relax to other places, if over 0.12 eV/Å is left on its top image, or if an atom jumps over 2.2 Å between images. In a larger cell BFGS relaxes each form and saddle to 0.01 eV/Å or for 110 steps, with a saddle kept from moving along its band. Any band still running 120 minutes into the search is stopped, and so is any relaxation at 180 minutes. Within one search, any second potential only recalculates the energies, with no atom moved, and its figures aren't given here."]}, "run_times": {"this_calculation": ["The learned potential PET-MAD, relaxations and nudged elastic bands for an interstitial's hops (55 atoms, at least 9 paths, minima and saddles relaxed again with 325 atoms): 11 min on 16 vCPUs (AMD EPYC).", "The learned potential PET-OMat, relaxations and nudged elastic bands for an interstitial's hops (55 atoms, at least 6 paths, minima and saddles relaxed again with 325 atoms): 5.2 min on 16 vCPUs (Intel Xeon).", "Together these used 4.3 vCPU-hours."]}}